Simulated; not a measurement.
{"material": "amorphous Zr₆₅La₃₅ oxide", "family": "amorphous high-κ oxides", "design": {"base": "Zr", "second": "La", "second_percent": 35, "third": null, "third_percent": 0, "fourth": null, "fourth_percent": 0, "nitrogen": 0}, "nominal_atomic_percent": {"La": 12.39, "O": 64.6, "Zr": 23.01}, "method": "One cell of this glass, which learned potentials quenched from the melt and DFT then relaxed. One cell's values scatter about the glass's. Springs kept the hot anions from pairing. So fast a quench leaves more disorder than a real glass has, and the composition may really crystallise or unmix. VASP then calculated the cells in r²SCAN+rVV10 at one k-point, without spin. A cell counts as relaxed if no force is over 0.15 eV/Å. A learned potential proposes how the ions follow a strain or a field, and directions in which it slides are pinned. That can leave one cell's modulus a fifth too high. The moduli are Voigt's averages, an upper bound. Neighbours are counted within 1.32 times the cation's usual distance to its three nearest anions, and their means are over the cations. The mean bond length averages each kind of bond's median. The formation energy is from the elements' crystals and molecules, whose runs had their own cutoff and k-meshes, with no correction. The electrons' responses are plain r²SCAN's. The spectrum is of independent electrons on a finer mesh, with the empty bands raised by HSE06's shift. Tauc's line is fitted where α is 30,000 to 200,000 per cm, and no gap is given where it ends well below the cells' lowest transitions. The index is at 633 nm, from ε∞ in a finite field, with that spectrum's dispersion.", "check_against_measurements": {"summary": "Against measurements on dense films and bulk glasses of oxides and oxynitrides, this method's mean error, and its root-mean-square error in a change, were: density 1% low and 5% (45 cases); Young's modulus 18% low and 21% (29 cases); index 1% high and 3% (34 cases); dielectric constant κ 3% low and 37% (76 cases); Tauc gap 13% low and 23% (31 cases, and 1 with no value). Over amorphous materials of all sorts, they were 1% high and 2% for 50 bond lengths, and 1% high and 13% for 53 coordination numbers. No formation energy or thermal conductivity was compared.", "properties": {"density": {"bar": "met", "least_change_taken_as_resolved": "12%"}, "Young's modulus": {"bar": "missed, with an error in a change of 21% (23% among films), against a bar of 11% and 64% for predicting no change", "least_change_taken_as_resolved": "26%"}, "refractive index": {"bar": "missed, with an error in a change of 4.1% among films, against a bar of 3.5% and 19% for predicting no change", "least_change_taken_as_resolved": "7%"}, "dielectric constant κ": {"bar": "missed, with an error in a change of 37% (45% among films), against a bar of 15% and 90% for predicting no change", "least_change_taken_as_resolved": "57%"}, "Tauc gap": {"bar": "missed, with an error in a change of 23%, against a bar of 9% and 39% for predicting no change", "least_change_taken_as_resolved": "26%"}, "mean bond length": {"bar": "missed, with an error in a change of 2.7% among films, against a bar of 2% and 22% for predicting no change", "least_change_taken_as_resolved": "4%"}, "mean coordination number": {"bar": "missed, with an error in a change of 13% (15% among films), against a bar of 10% and 69% for predicting no change", "least_change_taken_as_resolved": "17%"}}}, "known_limit": "In the comparison with measurements, five of nine films with much La or Zr had a calculated κ of 1.6 to 1.8 times the measured one, though two of LaLuO₃ had a third too little. So a rise in κ that comes from adding either may not be real.", "atoms_in_the_cell": {"La": 12, "O": 62, "Zr": 22}, "density_g_per_cm3": 5.786, "youngs_modulus_gpa": 116.835, "mean_coordination": 6.676, "mean_bond_length_angstrom": 2.276, "formation_energy_ev_per_atom": -3.718, "static_dielectric_constant": 21.97, "refractive_index": 2.129, "tauc_gap_ev": 5.217, "bulk_modulus_gpa": 107.431, "shear_modulus_gpa": 44.298, "electronic_dielectric_constant": 4.387, "hse06_gap_between_levels_at_gamma_ev": 5.108, "failures": [], "structure_from_the_learned_potential": {"cubic_cell_side_angstrom": 11.038, "positions_angstrom": {"La": [[10.833, 2.318, 4.284], [8.09, 9.13, 0.446], [2.608, 5.67, 9.741], [0.404, 5.946, 4.642], [8.67, 2.95, 7.202], [0.435, 11.027, 1.452], [7.268, 6.237, 6.127], [4.768, 3.328, 6.785], [10.446, 6.987, 8.384], [7.617, 4.906, 9.926], [3.049, 1.453, 3.924], [3.137, 1.36, 9.512]], "O": [[1.221, 5.491, 7.789], [1.376, 2.077, 2.411], [4.979, 1.798, 10.934], [2.518, 3.278, 10.973], [9.229, 5.037, 8.477], [5.521, 0.004, 3.715], [4.917, 6.05, 5.573], [9.599, 7.533, 10.537], [7.558, 6.902, 1.867], [10.61, 2.546, 0.414], [3.776, 1.226, 6.04], [4.066, 7.342, 11.028], [2.907, 3.328, 8.254], [10.423, 4.035, 6.027], [4.694, 2.282, 2.414], [3.776, 9.761, 10.119], [0.131, 8.321, 4.582], [1.832, 3.207, 5.42], [6.547, 2.138, 5.266], [6.678, 4.277, 7.667], [9.655, 0.141, 10.782], [1.692, 8.433, 6.834], [9.312, 9.861, 5.322], [2.601, 6.644, 4.811], [10.012, 9.117, 1.803], [5.769, 7.791, 7.319], [10.335, 6.723, 2.444], [9.583, 1.04, 2.591], [4.412, 9.145, 5.13], [5.122, 4.92, 10.791], [5.469, 4.876, 2.318], [10.918, 2.235, 8.21], [0.809, 5.597, 0.298], [7.669, 4.518, 4.132], [6.827, 9.809, 9.027], [6.596, 7.286, 10.343], [1.62, 8.763, 1.446], [7.187, 7.959, 4.559], [6.919, 10.528, 5.946], [2.79, 4.638, 2.255], [5.62, 9.362, 1.432], [1.369, 10.94, 7.661], [10.631, 4.252, 2.89], [1.215, 7.879, 9.819], [1.264, 10.918, 10.169], [4.594, 7.384, 2.721], [7.156, 0.365, 0.38], [8.271, 4.007, 1.204], [5.353, 1.186, 8.138], [9.103, 1.471, 5.424], [3.474, 10.975, 1.717], [8.496, 7.756, 7.405], [1.043, 0.15, 4.606], [4.435, 3.72, 4.504], [9.205, 6.488, 4.601], [10.261, 9.686, 7.866], [7.893, 2.526, 9.94], [7.757, 9.841, 3.021], [8.511, 0.603, 8.184], [3.994, 9.683, 7.687], [7.178, 1.733, 2.56], [3.526, 7.316, 8.405]], "Zr": [[5.653, 6.561, 1.06], [7.816, 0.5, 4.271], [5.842, 8.954, 3.589], [10.639, 0.392, 8.976], [5.258, 8.33, 9.15], [0.886, 3.746, 1.3], [1.08, 3.592, 7.208], [0.411, 9.847, 5.903], [3.778, 7.631, 6.352], [8.732, 1.929, 0.9], [3.929, 5.581, 3.758], [8.251, 9.688, 7.246], [6.854, 0.876, 9.437], [0.118, 7.514, 0.762], [5.518, 0.533, 1.639], [9.263, 8.4, 3.752], [3.506, 9.071, 0.978], [2.142, 9.311, 8.687], [4.969, 10.815, 6.398], [8.766, 5.358, 2.65], [6.242, 3.227, 3.629], [4.226, 3.586, 0.961]]}}, "structure_relaxed_by_dft": {"cubic_cell_side_angstrom": 11.022, "positions_angstrom": {"La": [[10.82, 2.321, 4.286], [8.077, 9.099, 0.438], [2.617, 5.648, 9.717], [0.42, 5.93, 4.652], [8.651, 2.947, 7.197], [0.45, 11.013, 1.485], [7.258, 6.219, 6.144], [4.754, 3.357, 6.764], [10.428, 7.0, 8.37], [7.607, 4.918, 9.927], [3.058, 1.479, 3.911], [3.124, 1.369, 9.486]], "O": [[1.21, 5.516, 7.742], [1.369, 2.068, 2.418], [5.003, 1.779, 10.891], [2.52, 3.263, 10.961], [9.2, 5.06, 8.448], [5.472, 11.022, 3.703], [4.851, 5.951, 5.652], [9.587, 7.486, 10.532], [7.548, 6.893, 1.872], [10.599, 2.546, 0.43], [3.732, 1.231, 6.04], [4.029, 7.323, 0.024], [2.899, 3.37, 8.247], [10.397, 4.036, 6.024], [4.717, 2.269, 2.398], [3.783, 9.752, 10.07], [0.13, 8.308, 4.565], [1.84, 3.281, 5.385], [6.553, 2.104, 5.259], [6.668, 4.268, 7.68], [9.664, 0.146, 10.781], [1.665, 8.409, 6.82], [9.307, 9.859, 5.301], [2.602, 6.656, 4.766], [9.987, 9.091, 1.802], [5.749, 7.803, 7.283], [10.323, 6.713, 2.453], [9.565, 1.025, 2.627], [4.393, 9.119, 5.117], [5.11, 4.915, 10.764], [5.474, 4.85, 2.31], [10.928, 2.243, 8.206], [0.853, 5.595, 0.325], [7.643, 4.517, 4.16], [6.819, 9.81, 9.005], [6.572, 7.286, 10.327], [1.612, 8.766, 1.478], [7.178, 7.938, 4.571], [6.903, 10.494, 5.905], [2.804, 4.584, 2.28], [5.58, 9.329, 1.438], [1.359, 10.93, 7.62], [10.633, 4.254, 2.897], [1.208, 7.885, 9.819], [1.291, 10.911, 10.135], [4.619, 7.335, 2.765], [7.155, 0.344, 0.378], [8.248, 3.987, 1.237], [5.335, 1.185, 8.103], [9.119, 1.446, 5.445], [3.446, 11.002, 1.648], [8.487, 7.764, 7.37], [1.045, 0.152, 4.55], [4.447, 3.666, 4.477], [9.195, 6.462, 4.594], [10.248, 9.679, 7.859], [7.882, 2.528, 9.941], [7.728, 9.816, 3.005], [8.499, 0.617, 8.186], [3.965, 9.669, 7.639], [7.175, 1.705, 2.547], [3.514, 7.317, 8.402]], "Zr": [[5.635, 6.556, 1.068], [7.844, 0.488, 4.256], [5.827, 8.927, 3.603], [10.623, 0.399, 8.963], [5.248, 8.334, 9.115], [0.904, 3.742, 1.308], [1.078, 3.608, 7.189], [0.409, 9.848, 5.865], [3.736, 7.614, 6.335], [8.724, 1.924, 0.903], [3.938, 5.541, 3.769], [8.24, 9.702, 7.229], [6.81, 0.89, 9.442], [0.134, 7.503, 0.767], [5.516, 0.508, 1.641], [9.249, 8.373, 3.737], [3.48, 9.087, 0.952], [2.132, 9.304, 8.665], [4.954, 10.815, 6.363], [8.757, 5.357, 2.678], [6.255, 3.199, 3.619], [4.238, 3.564, 0.952]]}}, "run_times": ["melt and quench on the learned potential PET-MAD-S 1.6 (with VASP's single points, to correct its pressure), 6 runs (96 to 99 atoms): 5,118 to 7,387 s each on 4 vCPUs (AMD EPYC).", "r²SCAN+rVV10 relaxation in VASP, 6 runs (96 to 99 atoms): 428 to 1,332 s each on 16 vCPUs (AMD EPYC).", "r²SCAN response to a field in VASP, 4 runs (96 to 99 atoms): 2,506 to 4,077 s each on 16 vCPUs (AMD EPYC).", "r²SCAN+rVV10 force constants in VASP, 4 runs (96 to 99 atoms): 618 to 1,264 s each on 16 vCPUs (AMD EPYC).", "r²SCAN+rVV10 elastic constants in VASP, 6 runs (96 to 99 atoms): 937 to 2,206 s each on 16 vCPUs (AMD EPYC, Intel Xeon).", "HSE06 levels in VASP, 4 runs (96 to 99 atoms): 256 to 581 s each on 16 vCPUs (AMD EPYC, Intel Xeon).", "r²SCAN optical spectrum in VASP, 4 runs (96 to 99 atoms): 1,181 to 2,890 s each on 16 vCPUs (AMD EPYC)."]}